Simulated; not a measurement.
{"formula": "C9H7N3OS", "space_group": "P-1", "property": "refractive index and optical absorption", "method": {"name": "r²SCAN+rVV10 by independent particles, moved to HSE06's gap, without excitons, local fields, phonons or spin–orbit coupling", "program": "dft", "known_error": "In our tests on three crystals of molecules or rare-gas atoms the refractive index was 6 to 9% too high, partly because their relaxed cells are denser than the measured ones."}, "notes": ["Local fields, which are strong in a molecule or a molecular ion, would lower the index most along its bonds, and can halve the birefringence, though they hardly changed a carbonate's.", "The onsets rest on HSE06's gap, which is too narrow in such crystals, and leave out excitons, which lower a real edge and so take back much of that error, or reverse it. In our two tests, that gap lay 0.3 and 0.4 eV above the measured edge of absorption.", "Coordinates of k are in the reciprocal axes of the conventional cell.", "The remaining notes are on the crystal's structure and ground state.", "In a crystal of molecules, the gap in r²SCAN+rVV10 was typically 35 to 45% narrower than by G₀W₀ in our tests."], "structure": {"cell": {"a": 6.599, "b": 7.873, "c": 9.298, "alpha": 70.05, "beta": 78.97, "gamma": 72.08}, "sites": [["C", "2i", 0.0086, 0.3848, 0.3276], ["C", "2i", 0.1443, 0.109, 0.8192], ["C", "2i", 0.2738, 0.0934, 0.6851], ["C", "2i", 0.2962, 0.3048, 0.1341], ["C", "2i", 0.3536, 0.3649, 0.2533], ["C", "2i", 0.3835, 0.2119, 0.8969], ["C", "2i", 0.4336, 0.2719, 0.0134], ["C", "2i", 0.4675, 0.1399, 0.658], ["C", "2i", 0.4756, 0.8011, 0.2348], ["H", "2i", -0.0057, 0.0695, 0.8463], ["H", "2i", 0.1871, 0.5217, 0.5038], ["H", "2i", 0.2229, 0.0452, 0.6054], ["H", "2i", 0.3071, 0.5939, 0.6233], ["H", "2i", 0.3266, 0.7624, 0.2522], ["H", "2i", 0.4282, 0.8683, 0.4462], ["H", "2i", 0.4085, 0.7079, 0.9949], ["O", "2i", 0.4624, 0.6322, 0.7409], ["N", "2i", 0.184, 0.4143, 0.3536], ["N", "2i", 0.1746, 0.5838, 0.588], ["N", "2i", 0.1958, 0.1675, 0.9222], ["S", "2i", 0.0312, 0.2936, 0.1731]], "relaxed_in": "r²SCAN+rVV10", "starting_structure": "a measured one from the Crystallography Open Database"}, "values": {"refractive_index_at_long_wavelengths": 1.94, "electronic_permittivity": 3.87, "refractive_index_at_589_nm": 2.07, "refractive_index_at_589_nm_by_polarisation": {"at 42° from b": 1.54, "at 10° from a": 2.09, "at 24° from c": 2.59}, "birefringence_at_long_wavelengths": 0.777, "birefringence_at_589_nm": 1.051, "abbe_number": 7.4, "onset_of_direct_absorption_at_1_per_μm_eV": 3.1, "onset_above_band_gap_eV": 0.05, "onset_of_direct_absorption_at_10_per_μm_eV": 3.13, "direct_absorption_at_589_nm_per_μm": 0, "efficiency_of_an_ideal_solar_cell_0.5_μm_thick_by_direct_absorption_percent": 3.2}, "ground_state": {"method": "r²SCAN+rVV10", "program": "dft", "energy_above_hull_meV_per_atom": 208, "magnetic_order": "none"}, "notes_on_the_results": {"notes": ["Every transition is moved up by 0.69 eV, which makes the least direct gap 3.10 eV, as in HSE06. The band gap in HSE06 is 3.05 eV, and without phonons nothing is absorbed between the two.", "The transition across r²SCAN+rVV10's least direct gap, at a point near k = (0.34, 0.17, −0.08), is weak: its Kane energy 2|p|²/m is 0.99 eV, as a mean over polarisations. The first transition at that point whose mean Kane energy is 1 eV or more lies 0.44 eV higher. But absorption is strong just above that gap, so the transition across the least direct gap doesn't describe the edge.", "Some polarisation reaches 1 per μm at 3.10 eV, and at 4.20 eV all of them do, a spread of 1.10 eV. The first polarisation lies at 19° from c and the last at 49° from b, 81° apart. In between, the strongest absorption falls back to 0.00 per μm, at 3.72 eV.", "Up to 10 eV, the mean ε₂, smoothed by 0.1 eV, has 6 peaks, of which the lowest in energy and the most prominent are 6.1 at 3.3 eV, 2.4 at 4.4 eV, 3.8 at 6.3 eV and 3.2 at 7.2 eV.", "The mean indices, the absorption, its onsets and the efficiency are from n and k averaged over the three principal polarisations, whose permittivities are the eigenvalues of the complex tensor. The electronic permittivity is the mean of those eigenvalues in the static limit, and so needn't be the mean index squared.", "Sunlight (AM1.5G) offers 1.6 mA/cm² above the band gap of 3.05 eV, of which a film 500 nm thick on a mirror, with no reflection at its front, absorbs 1.3 by direct transitions. With only the radiative loss of a perfect absorber with that gap, a film's efficiency would be 3.2%.", "At photon energies where a polarisation has a negative ε₁ and an ε₂ under 0.05, it reflects light and hardly absorbs it, so its k counts as zero in the absorption, the onsets and the efficiency.", "The remaining notes are on the crystal's structure and ground state.", "Its volume ends 7% smaller than in the measured structure from which it began. The calculation leaves out thermal and zero-point expansion."]}, "run_times": {"this_property": ["HSE06 single point with band energies (42 atoms, 24 k-points, bands at 6 k-points): 49 s on 32 vCPUs (Intel Xeon).", "r²SCAN+rVV10 single point with independent-particle optics (42 atoms, 48 k-points, 12-point k-mesh for the optics, 174 bands, k·p interpolation between the k-points): 35 s on 16 vCPUs (Intel Xeon).", "r²SCAN+rVV10 single point with independent-particle optics (42 atoms, 48 k-points, 1 k-point for the optics, 55 empty bands): 47 s on 16 vCPUs (Intel Xeon).", "Together these used 48 vCPU-minutes."]}}